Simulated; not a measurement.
{"formula": "Na3NiRh3S8", "space_group": "R-3m", "property": "refractive index and optical absorption", "method": {"name": "r²SCAN by independent particles, moved to HSE06's gap, without excitons, local fields, phonons or spin–orbit coupling", "program": "dft"}, "notes": ["The onsets share the error of HSE06's gap. In our tests on eight compounds of Cr, Fe, Co or Ni without moments, HSE06's gap was always wider than the measured one, by 0.5 to 2.3 eV, about as much as it lay above plain r²SCAN's.", "Coordinates of k are in the reciprocal axes of the conventional cell."], "caution": "Some of these results are doubtful; see the notes after them.", "values": {"refractive_index_at_long_wavelengths": 3.15, "electronic_permittivity": 9.9, "refractive_index_at_589_nm": 3.59, "refractive_index_at_589_nm_by_polarisation": {"across c": 3.93, "along c": 2.83}, "birefringence_at_long_wavelengths": 0.718, "birefringence_at_589_nm": 1.103, "abbe_number": null, "onset_of_direct_absorption_at_1_per_μm_eV": 1.37, "onset_above_band_gap_eV": 0.02, "onset_of_direct_absorption_at_10_per_μm_eV": 1.91, "direct_absorption_at_589_nm_per_μm": 18, "efficiency_of_an_ideal_solar_cell_0.5_μm_thick_by_direct_absorption_percent": 32.1}, "structure": {"cell": {"a": 7.063, "c": 19.267}, "sites": [["Na", "9d", 0.5, 0, 0.5], ["Ni", "3a", 0, 0, 0], ["Rh", "9e", 0.5, 0, 0], ["S", "6c", 0, 0, 0.2694], ["S", "18h", 0.1614, 0.8386, 0.0613]], "relaxed_in": "r²SCAN", "starting_structure": "a calculated one from the Alexandria database"}, "ground_state": {"method": "r²SCAN", "program": "dft", "energy_above_hull_meV_per_atom": 22, "magnetic_order": "none"}, "notes_on_the_results": {"notes": ["The shift to HSE06's gap, of 0.78 eV, is probably set by d or f levels. It would then be false for the other transitions, and this spectrum far from the real one.", "Every transition is moved up by 0.78 eV, which makes the least direct gap 1.34 eV, as in HSE06. That is also its band gap.", "The transition across r²SCAN's least direct gap, at the zone-boundary point k = (0, 0.5, 1), is weak: its Kane energy 2|p|²/m is 0.10 eV, as a mean over polarisations (0.00 across c and 0.29 along c). The first transition at that point whose mean Kane energy is 1 eV or more lies 1.06 eV higher.", "Some polarisation reaches 1 per μm at 1.34 eV, and at 1.50 eV all of them do, a spread of 0.16 eV. By axis, it is first reached at 1.50 eV across c and 1.34 eV along c.", "Up to 8 eV, the mean ε₂, smoothed by 0.1 eV, has peaks of 12 at 3.4 eV and 5.8 at 7.0 eV.", "Light of 589 nm lies above the direct gap, so the index there is the real part of a complex one, which we haven't tested and which can change fast with the wavelength. The mean index doesn't rise from 656 nm to 486, where it is 3.72 and 3.68, so it has no Abbe number.", "Sunlight (AM1.5G) offers 34.9 mA/cm² above the band gap of 1.34 eV, of which a film 500 nm thick on a mirror, with no reflection at its front, absorbs 33.4. With only the radiative loss of a perfect absorber with that gap, a film's efficiency would be 32.1%. That is as uncertain as the absorption near the edge.", "The shift exceeds the gap that it corrects, so the strength of the absorption near the edge is uncertain.", "The remaining notes are on the crystal's structure and ground state.", "At its size, the gap in r²SCAN is typically 20 to 40% too narrow, by our tests, and can be under half the real one."], "on_the_method": {"known_error": "In our test on pyrite, in which so large a shift was set by d levels, this method put the edge of absorption over 1 eV too high."}}, "run_times": {"this_property": ["HSE06 single point (15 atoms, 4×4×4 k-mesh): 22 s on 16 vCPUs (Intel Xeon).", "r²SCAN single point with independent-particle optics (15 atoms, 5×5×5 k-mesh, 147 bands, k·p interpolation between the k-points): 86 s on 4 vCPUs (Intel Xeon).", "r²SCAN single point with independent-particle optics (15 atoms, 5×5×5 k-mesh, 1 k-point for the optics, 41 empty bands): 36 s on 4 vCPUs (Intel Xeon).", "Together these used 14 vCPU-minutes."]}}